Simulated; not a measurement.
{"formula": "V3Ge", "space_group": "Pm-3n", "property": "plasma frequency and Fermi velocity", "method": {"name": "r²SCAN", "program": "The DFT code and BoltzTraP2 26.3.1", "known_error": "In our tests on 28 metals, its plasma frequencies missed the measured ones by 13% in the median and were mostly too high, most of all in the magnets Fe and FeSn, at 1.7 and 2.6 times the measured."}, "notes": ["BoltzTraP2 interpolated the bands from 85 irreducible k-points. The sums over the Fermi surface are at 300 K, without spin–orbit coupling. The plasma frequency is Drude's, unscreened. All electrons are taken to have one mean free path λ, which isn't calculated. Correlations that make electrons heavier are left out.", "These are the figures of the magnetic order that is given, and can change much with that order."], "caution": "The crystal's structure or ground state is in some doubt; see the notes after the results.", "structure": {"cell": {"a": 4.735}, "sites": [["V", "6c", 0.25, 0, 0.5], ["Ge", "2a", 0, 0, 0]], "relaxed_in": "r²SCAN", "starting_structure": "a measured one from the Crystallography Open Database"}, "values": {"plasma_frequency_eV": 3.52, "rms_fermi_velocity_1e5_m_per_s": 2.22, "resistivity_times_mean_free_path_1e-16_ohm_m2": 9.51, "spin_polarisation_of_current_percent": -17}, "ground_state": {"method": "r²SCAN", "program": "dft", "energy_above_hull_meV_per_atom": 0, "magnetic_order": "ferromagnetic", "kind_of_order_is_decided_in_this_method": false}, "notes_on_the_results": {"notes": ["The mean plasma frequency is 2.27 eV for the majority spin and 2.69 eV for the minority spin, which add in squares. In these sums the two spins have 0.40 and 0.87 states per eV and atom, with root-mean-square velocities of 2.55 and 2.05 × 10⁵ m/s. With one relaxation time, the current's spin polarisation is 17%, in favour of the minority spin.", "The remaining notes are on the crystal's structure and ground state.", "The magnetic order is undecided, since the lowest states are too close to rank with confidence. DFT often gives a metal weak moments that the real one lacks, so this one's may not be real."]}, "run_times": {"this_property": ["r²SCAN single point with band energies (8 atoms, 864 k-points, bands at 40 k-points, spin-polarised): 19 s on 4 vCPUs (AMD EPYC).", "r²SCAN single point with band energies, 2 runs (8 atoms, 864 k-points, spin-polarised): 12 s (bands at 85 k-points) and 12 s (bands at 320 k-points) on 16 vCPUs.", "BoltzTraP2, band interpolation and Boltzmann transport, 2 runs (8 atoms, 20 bands): 6 s (40 irreducible k-points) and 8 s (85 irreducible k-points) on 4 vCPUs (AMD EPYC).", "Together these used 8.6 vCPU-minutes."]}}